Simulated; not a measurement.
{"formula": "FePt5Ga2", "space_group": "Cmmm", "property": "magnetocrystalline anisotropy and orbital moments", "method": {"name": "r²SCAN with spin–orbit coupling, in the projected form, by second variation, summed by tetrahedra", "program": "dft", "known_error": "On 20 ferromagnetic metals in our tests, given their measured structures and orders, it had the measured easy direction for 16 and the anisotropy constant within a factor of two for 10, but another order can reverse its sign. r²SCAN has no unique form for spins that can tilt. On 60 random magnets with small cells, in the DFT code but with smearing, older PAW data and coarser k-meshes, the spin–orbit part in its multicollinear form, which we trust less, differed from the projected form's by a median of 21%, and had the other sign for 6. In the projected form, second variation came within 10% of self-consistent runs for 56 of the 58 of those that had both."}, "notes": ["With so heavy an element, second variation can be a third off a self-consistent result.", "The anisotropy is for 0 K, and includes the dipolar energy. We haven't tested the orbital moments against measurements.", "An element's sites are numbered as they come in the structure.", "The remaining notes are on the crystal's structure and ground state.", "r²SCAN puts the magnetic metals Cr, Fe and Co too low in energy beside many of their compounds, so one that has been made can seem unstable, most of all where that element is among its competing phases.", "r²SCAN can give a metal moments that are too large, or that the real one lacks, and can choose the wrong order."], "structure": {"cell": {"a": 7.575, "b": 7.924, "c": 3.914}, "sites": [["Fe", "2a", 0, 0, 0], ["Pt", "2b", 0.5, 0, 0], ["Pt", "4e", 0.25, 0.25, 0], ["Pt", "4h", 0.2222, 0, 0.5], ["Ga", "4j", 0, 0.2704, 0.5]], "relaxed_in": "r²SCAN", "starting_structure": "a calculated one, made by putting other elements into a structure from the Materials Project or the Crystallography Open Database and relaxing it with the learned potential PET-OMat"}, "values": {"anisotropy_constant_MJ_per_m3": 1.1, "anisotropy_energy_meV_per_magnetic_atom": 0.81, "easy_axis": "b", "hard_axis": "a", "direction_is_clear_of_the_k_point_error": true, "orbital_moments_μB": {"spins along b": {"Fe": 0.028, "Pt2": 0.033, "Pt3": 0.036}, "spins along c": {"Fe": 0.039, "Pt2": 0.036, "Pt3": 0.032}}}, "ground_state": {"method": "r²SCAN", "program": "dft", "energy_above_hull_meV_per_atom": 17, "magnetic_order": "antiferromagnetic"}, "notes_on_the_results": {"notes": ["In the calculated order, spins are parallel out to 3.91 Å, and opposed in half of the Fe–Fe pairs at 5.48 Å and in half at 6.74 Å. The real crystal's pattern can be another.", "Spin–orbit coupling is added to the collinear state by second variation. In r²SCAN the spin moments within atomic spheres are Fe ±3.35; Pt2 ±0.16 and 0.00; Pt3 ±0.16 μB.", "The easiest direction is b. Spins along c cost 0.81 meV per magnetic atom more, and along a, the hardest, 4.24. The barrier between the first two is K = 1.10 MJ/m³, to within about 0.18 from the k-points and how they are summed. The order has less symmetry than the crystal, and this is for the domain whose spins are reversed by the shortest step along [1 −1 0] and kept by that along [110].", "In meV per magnetic atom, the energy along c less that along b is made of +0.59 from spin–orbit coupling in second variation with smearing, +0.27 from removing the smearing and −0.04 from the dipolar fields between the atoms (without a sample's shape). Half the change in each element's spin–orbit energy is Fe +0.31, Pt +0.47, Ga +0.00. That splits what two elements cause together equally between them, and would add up to the first part if second order were exact.", "Orbital moments are means over a site's atoms, projected on orthogonalised (Löwdin) atomic orbitals, in second variation, and positive where parallel to the atom's spin.", "The dipolar part is summed over the spin density of the run without spin–orbit coupling. It leaves out each atom's field on itself, taking an atom to be all the points that lie nearest to it.", "In its projected form, r²SCAN sees the spin density only along the direction that is being tested, so a tilt of the spins away from that direction has no exchange field.", "The finest k-mesh has 5,184 points. The directions' energies are summed on it by tetrahedra, which have no smearing but converge more slowly with the k-mesh. The density, the spin and orbital moments and the elements' shares have a Gaussian smearing of 0.1 eV. The PAW data and the cutoff, of 627 eV, are the defaults of the DFT code."]}, "run_times": {"this_property": ["r²SCAN single point (16 atoms, 192 k-points, spin-polarised): 3.3 min on 8 vCPUs (Intel Xeon).", "NumPy and SciPy, dipolar sum over the spin density: 20 s on 8 vCPUs (Intel Xeon).", "r²SCAN single point with force-theorem magnetic anisotropy, continued from the converged state, 2 runs (16 atoms, 192 k-points, spin-polarised): 25 min (1,536-point k-mesh for the non-self-consistent bands) and 57 min (5,184-point k-mesh for the non-self-consistent bands) on 8 vCPUs (Intel Xeon).", "Together these used 11 vCPU-hours."]}}